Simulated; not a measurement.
{"formula": "TiNi4P2", "space_group": "P4_2/mnm", "property": "orbital make-up of the electronic states", "method": {"name": "r²SCAN, with Löwdin's projections of the states", "program": "our DFT code", "known_error": "In our tests on 61 crystals, our DFT code and VASP agreed within 0.05 eV on a centre and 1 point on a share nine times in ten, but another choice of orbitals often changes a share by 10 to 60% of itself, and typically moves a centre by 0.1 eV, or by 0.3 for an early metal's d and 0.7 for a metal's p."}, "notes": ["Our DFT code projects the states on free atoms' orbitals, made orthogonal by Löwdin's method, and our own script averages over energy, so counts and shares are approximate.", "A shell's centre is the mean energy of the middle 80% of its filled states, over all its element's atoms, and its marks are the means around their 10% and 90% points. Its count includes its share of the bonds, so a formally empty shell has one too.", "Energies are from the Fermi level, and states are counted down to −12 eV, or −17 for Ti 3d and P 3p. A shell may have gaps between its marks, so its centre is a mean and needn't be a level. Weight in a distant band can pull a mark far out, and the centre too.", "Densities of states are of both spins, and are converged to about 5%, except beside narrow peaks and in dips. Those at the Fermi level are averaged over about 0.1 eV, so beside a steep edge they take in its tail.", "The rest of the states lies in shells that aren't named, such as most elements' outer s, or in no orbital, as between the atoms. Most metals' empty p shells aren't projected on, so their neighbours' counts and shares take in part of that weight."], "caution": "The crystal's structure or ground state is in some doubt; see the notes after the results.", "structure": {"cell": {"a": 6.785, "c": 3.506}, "sites": [["Ti", "2a", 0, 0, 0], ["Ni", "8i", 0.1694, 0.581, 0], ["P", "4f", 0.2778, 0.2778, 0]], "relaxed_in": "r²SCAN", "starting_structure": "a calculated one, made by putting other elements into a structure from the Materials Project or the Crystallography Open Database and relaxing it with the learned potential PET-OMat"}, "values": {"filled_shells": {"Ti 3d": {"electrons_per_atom": 3.0, "centre_eV": -2.16, "lower_mark_eV": -6.4, "upper_mark_eV": -0.2}, "Ni 3d": {"electrons_per_atom": 8.8, "centre_eV": -2.43, "lower_mark_eV": -4.6, "upper_mark_eV": -0.8}, "P 3p": {"electrons_per_atom": 3.9, "centre_eV": -5.61, "lower_mark_eV": -7.5, "upper_mark_eV": -2.0}}, "states_at_the_fermi_level_per_eV_per_atom": 0.73, "mean_states_per_eV_per_atom_in_ranges_from_the_fermi_level": {"−1.5 to 0 eV": 1.13, "−0.3 to 0 eV": 0.8, "0 to 0.3 eV": 0.64, "0 to 1.5 eV": 0.49}, "shares_at_the_fermi_level_percent": {"Ni 3d": 55, "Ti 3d": 30, "P 3p": 9, "the rest": 6}, "states_at_the_fermi_level_per_eV_per_atom_of_its_element": {"Ti 3d": 1.53, "Ni 3d": 0.7, "P 3p": 0.24}}, "ground_state": {"method": "r²SCAN", "program": "our DFT code", "energy_above_hull_meV_per_atom": 15, "magnetic_order": "ferromagnetic"}, "notes_on_the_results": {"notes": ["Within 1.5 eV of the Fermi level the density of states, per eV and atom and averaged over about 0.1 eV, is highest (1.69) at −1.30 eV. Within 1.5 eV of the Fermi level it is lowest (0.36) at +1.15 eV.", "The remaining notes are on the crystal's structure and ground state.", "DFT often gives a metal weak moments that the real one lacks, so this one's may not be real."]}, "run_times": {"this_property": ["Our DFT code, r²SCAN single point with density of states (14 atoms, 360 k-points, 1,900-point k-mesh for the density of states, spin-polarised): 68 s on 16 vCPUs (AMD EPYC)."]}}